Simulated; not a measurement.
{"formula": "K3Mg2ZnF9", "space_group": "P-3m1", "property": "electric field gradients and quadrupole couplings", "method": {"name": "r²SCAN", "program": "dft", "known_error": "In our tests on 74 crystals, 83 quadrupole couplings of various elements lay typically 10% from the measured ones, and within 25% four times in five, though small ones can be far off."}, "notes": ["The gradients are for atoms at rest. Vzz is the tensor's principal value of largest size. A coupling is the size of eQVzz/h, for the isotope's tabulated quadrupole moment Q (Stone, IAEA, INDC(NDS)-0833, 2021). A site's number counts its element's sites in the structure's order.", "The remaining notes are on the crystal's structure and ground state.", "The gap of a halide in r²SCAN is typically 25 to 35% too narrow, by our tests."], "values": {"sites": {"K1": {"Vzz_1e21_V_per_m2": -0.057, "asymmetry": 0.0, "isotope": "39K", "quadrupole_coupling_size_MHz": 0.083, "highest_NQR_line_MHz": 0.041}, "K2": {"Vzz_1e21_V_per_m2": 0.033, "asymmetry": 0.0, "isotope": "39K", "quadrupole_coupling_size_MHz": 0.048, "highest_NQR_line_MHz": 0.024}, "Mg": {"Vzz_1e21_V_per_m2": 0.023, "asymmetry": 0.0, "isotope": "25Mg", "quadrupole_coupling_size_MHz": 0.112, "highest_NQR_line_MHz": 0.033}, "Zn": {"Vzz_1e21_V_per_m2": -0.132, "asymmetry": 0.0, "Vzz_axis": "along c", "isotope": "67Zn", "quadrupole_coupling_size_MHz": 0.388, "highest_NQR_line_MHz": 0.116}, "F1": {"Vzz_1e21_V_per_m2": 4.49, "asymmetry": 0.0}, "F2": {"Vzz_1e21_V_per_m2": 6.85, "asymmetry": 0.0}}}, "structure": {"cell": {"a": 5.66, "c": 6.934}, "sites": [["K", "1a", 0, 0, 0], ["K", "2d", "1/3", "2/3", 0.336], ["Mg", "2d", "1/3", "2/3", 0.8371], ["Zn", "1b", 0, 0, 0.5], ["F", "3e", 0.5, 0, 0], ["F", "6i", 0.1686, 0.8314, 0.6697]], "relaxed_in": "r²SCAN", "starting_structure": "a calculated one from the Alexandria database"}, "ground_state": {"method": "r²SCAN", "program": "dft", "energy_above_hull_meV_per_atom": 1, "magnetic_order": "none"}, "run_times": {"this_property": ["r²SCAN single point with electric field gradients (15 atoms, 243 k-points): 10 s on 4 vCPUs (Intel Xeon)."]}}